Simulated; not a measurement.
{"formula": "KCu2OsBr8", "space_group": "P-1", "property": "relaxed structure and formation energy", "method": {"name": "r²SCAN+rVV10", "program": "dft", "known_error": "On compounds with a large volume per atom in our tests, it missed measured formation enthalpies by 0.06 eV per atom and volumes by 1.7% on average. Its competing phases and elements may have used any of our builds. Put on one zero, their energies agreed within 0.13 meV per atom in nine of ten, but about one magnetic run in fifty ended in another state."}, "notes": ["The values with spin–orbit coupling rest on a further run, with no atom moved and the spins started along c. All the others leave it out.", "The hull is built from a list of measured and predicted phases of these elements, in the same method. Most of those were relaxed by a learned potential and then loosely by DFT, which in a few left the potential's cell as it was.", "In our tests the cohesive energies of 22 transition metals missed by 0.4 eV per atom on average, and a compound carries its elements' errors in proportion.", "A label such as Br1 counts that element's sites, in the structure's order.", "The formation energy is relative to bcc K, fcc Cu, hcp Os and solid Br₂.", "Our list of phases has no other structure of this formula, so none was compared.", "r²SCAN binds monovalent Cu in halides too weakly against divalent Cu and the metal, by 0.3 to 0.5 eV for each Cu atom in our tests against measurement. So it makes the real CuCl, CuBr and CuI unstable, and halides with less Cu too stable.", "Its gap is called direct or indirect in the zone of the magnetic cell, which is twice as large as the crystal's primitive cell and folds its bands.", "Without a U, the gap in r²SCAN+rVV10 of a compound with moments on an open d shell can be several times too narrow.", "The magnetic orders were compared without spin–orbit coupling, which is strong on Os, and can change which is lowest.", "r²SCAN+rVV10 can choose the wrong magnetic order, or give one to a crystal that really has none."], "caution": "Some of these results are doubtful; see the notes after them.", "structure": {"cell": {"a": 6.466, "b": 6.832, "c": 8.882, "alpha": 115.42, "beta": 95.34, "gamma": 95.3}, "sites": [["K", "1a", 0, 0, 0], ["Cu", "2i", 0.3674, 0.3573, 0.8293], ["Os", "1b", 0, 0, 0.5], ["Br", "2i", 0.0443, 0.7081, 0.2142], ["Br", "2i", 0.1637, 0.7895, 0.6299], ["Br", "2i", 0.3471, 0.2184, 0.5315], ["Br", "2i", 0.5169, 0.7362, 0.954]], "relaxed_in": "r²SCAN+rVV10", "before_relaxation": {"source": "a calculated one from the Alexandria database", "space_group": "P-1", "cell": {"a": 6.831, "b": 7.968, "c": 9.163, "alpha": 111.76, "beta": 96.4, "gamma": 106.72}, "sites": [["K", "1a", 0, 0, 0], ["Cu", "2i", 0.3989, 0.3854, 0.8537], ["Os", "1b", 0, 0, 0.5], ["Br", "2i", 0.0268, 0.7655, 0.2338], ["Br", "2i", 0.0949, 0.804, 0.6315], ["Br", "2i", 0.3815, 0.2073, 0.5707], ["Br", "2i", 0.491, 0.7287, 0.9527]]}}, "values": {"formation_energy_eV_per_atom": -0.567, "energy_above_hull_meV_per_atom": 58, "cohesive_energy_eV_per_atom": 3.04, "band_gap_eV": 0.27, "gap_is_direct": true, "least_direct_gap_eV": 0.27, "density_g_per_cm3": 4.74, "volume_Å3_per_atom": 29.08, "magnetic_order": "antiferromagnetic", "kind_of_order_is_decided_in_this_method": true, "net_moment_μB_per_formula_unit": 0.0, "formation_energy_with_spin_orbit_eV_per_atom": -0.567, "band_gap_with_spin_orbit_eV": 0.24, "dimensions_of_bonding": 3, "is_polar": false, "nearest_neighbours_Å": {"Cu–Br": 2.35, "Os–Br": 2.45, "K–Br": 3.3}, "neighbours": {"K": "8 Br (6 at 3.30 to 3.36 and 2 at 3.91 Å) [2 more Br at 4.34 Å]", "Cu": "4 Br at 2.35 to 2.62 Å [CuBr₄, with angles of 88 to 139°]", "Os": "6 Br (2 at 2.45, 2 at 2.50 and 2 at 2.53 Å) [OsBr₆ octahedron]", "Br1": "1 Os at 2.53 Å, 1 Cu at 2.62 Å (Os–Br–Cu 83°) and 1 K at 3.31 Å", "Br2": "1 Os at 2.45 Å and 1 K at 3.30 Å", "Br3": "1 Cu at 2.38 Å and 1 Os at 2.50 Å (Cu–Br–Os 89°)", "Br4": "2 Cu at 2.35 and 2.40 Å (80° apart) and 2 K at 3.36 and 3.91 Å"}, "shortest_distances_of_other_pairs_Å": {"Cu–Cu": 3.04, "Cu–Os": 3.42}, "lowest_mixture_of_other_formulas": [{"formula": "CuBr2", "space_group": "C2/m", "share_of_atoms": 0.5, "formation_energy_eV_per_atom": -0.422, "structure_is_from": "the Materials Project"}, {"formula": "K2OsBr6", "space_group": "I4/mmm", "share_of_atoms": 0.375, "formation_energy_eV_per_atom": -1.044, "structure_is_from": "the Materials Project"}, {"formula": "OsBr4", "space_group": "Cmmm", "share_of_atoms": 0.104, "formation_energy_eV_per_atom": -0.218, "structure_is_by_analogy": true}, {"formula": "Os", "share_of_atoms": 0.021}], "energy_above_that_mixture_meV_per_atom": 58}, "notes_on_the_results": {"notes": ["DFT reaches this structure both by itself and after a learned potential has taken the relaxation's first steps. No distortion of lower symmetry was looked for, except any that an order of spins or orbitals brings, so the crystal may be unstable against one.", "The crystal's relaxation moved far from the starting structure.", "Through its 4 Br, Cu shares edges with 1 Cu and 1 Os. Through its 6 Br, Os shares edges with 2 Cu. That count leaves out K.", "The crystal's strongest bonds, judged by their lengths, formed layers before its relaxation, and now form a three-dimensional network. A bond that joins them, K–Br, has shortened from 4.46 to 3.91 Å.", "Spin–orbit coupling changes the gap by at most a third, and on average narrows the direct gaps by under a third of the least one, so the bands are taken not to be inverted by it."]}, "run_times": {"relaxation_and_ground_state": ["The learned potential PET-MAD, first guess at the structure, which DFT may not use (12 atoms): 19 s on 4 vCPUs (Intel Xeon).", "r²SCAN+rVV10 single point, 31 runs: from 8 s (12 atoms, 96 k-points, light settings) to 41 s (24 atoms, 48 k-points, spin-polarised, light settings) on 16 vCPUs (Intel Xeon), summing to 12 min.", "r²SCAN+rVV10 relaxation, 8 runs (spin-polarised): from 8 s (12 atoms, 36 k-points, 2 steps) to 5.5 min (24 atoms, 144 k-points, 6 steps) on 16 vCPUs, summing to 13 min.", "r²SCAN+rVV10 single point with band energies, 3 runs (24 atoms, spin-polarised): from 21 s (3×3×3 k-mesh, bands at 11 k-points) to 1.7 min (144 k-points, bands at 140 k-points) on 16 vCPUs (Intel Xeon), summing to 3.7 min.", "r²SCAN+rVV10+SOC single point with band energies, 2 runs (24 atoms, 3×3×3 k-mesh): 97 s (with a search for the band edges over many further k-points) and 2.5 min (bands at 11 k-points) on 16 vCPUs (Intel Xeon).", "Together these used 8.6 vCPU-hours."]}}